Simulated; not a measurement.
{"material": "amorphous Al₀.₉Ga₀.₁O₁.₅ on GaN", "family": "amorphous insulators on GaN and silicon carbide", "design": {"channel": "GaN", "host": "Al", "guest": "Ga", "share": 0.1, "nitrogen": 0}, "what": "one periodic stack of amorphous Al₀.₉Ga₀.₁O₁.₅ and GaN(0001), with two interfaces", "formula": "Al47Ga125H18N120O87", "method": "Quenched from the melt with the learned potential PET-MAD, and partly relaxed in r²SCAN with the channel's inner planes held. The barriers use this stack's line-up, HSE06 edges for the channel, and dielectric-dependent PBE0 edges for the vibrating glass. The channel is two mirrored halves, whose backs are capped with hydrogen and face each other across a gap.", "check_against_measurements": {"summary": "Barriers for holes were compared with 18 photoemission values from three groups, mostly of simple oxides on GaN. A change of insulator within one group's values was 0.63 eV off, against 1.03 eV for predicting no change, but among the metal oxides alone it was hardly better than predicting no change. Barriers for electrons failed the same check (1.6 eV off, no better than no change), and oxynitrides, the interface's own dipole and the other properties are unchecked.", "properties": {"barrier for holes": {"bar": "missed, with an error in a change of 0.63 eV, where 0.5 was allowed and predicting no change gives 1.03", "least_change_taken_as_resolved": "0.65 eV"}}, "failed": {"barrier for electrons": "an error in a change of 1.63 eV, against a bar of 0.50 and 1.60 for predicting no change"}}, "known_limit": "Against 12 measured cases on GaN and SiC, ten of this method's conduction edges were within about 0.8 eV, as often high as low. MgO's was about 3 eV too low, and that of an oxide of Al and Ti 1.5 eV too high. So a change in the barrier for electrons between insulators was no better than predicting none.", "caveats": ["By our own rule, a cell is partly crystallised if its cations' strongest Bragg peak is over half a perfect crystal's. Glassy ones have 0.15 to 0.4 of it, and some lie between.", "The hybrid's gaps of these glasses can miss those of real films by about 2 eV either way. Silica's is 9.9 eV against a measured 8.9 (Afanas'ev and Stesmans, 2000), and MgO's barriers on GaN are 2.3 eV for holes and 0.1 for electrons, against a measured 1.2 and 2.8 (Supardan and colleagues, 2019)."], "against_photoemission": "This very pair wasn't compared. In the check's Al₂O₃ on GaN, the insulator's conduction edge over the channel's valence edge is 0.13 eV above the median of 3 series of measurements (whose values span 0.8 eV), and the barrier for holes is within 0.1 eV of the median of 2 series of measurements (whose values span 0.8 eV). This design may miss by another amount.", "quench_ps": 13.8, "partly_crystallised": false, "strongest_bragg_peak_of_the_cations": 0.422, "barriers_ev": {"electrons": 2.683, "holes": 0.958}, "r2scan_gap_at_one_k_point_ev": 1.7, "largest_force_left_ev_angstrom": 0.097, "structure_from_learned_potential": {"lattice_angstrom": [[9.567, 5.524, 0.0], [-9.567, 5.524, 0.0], [0.0, 0.0, 46.016]], "sites_fractional": [["Ga", 0.0109, 0.5027, 0.6098], ["Ga", 0.1671, 0.8332, 0.6101], ["Ga", 0.0074, 0.006, 0.6068], ["Ga", 0.1734, 0.3351, 0.6065], ["Ga", 0.3457, 0.6706, 0.6077], ["Ga", 0.3423, 0.1739, 0.6098], ["Ga", 0.5087, 0.5037, 0.6077], ["Ga", 0.675, 0.8395, 0.609], ["Ga", 0.5092, 0.0031, 0.6114], ["Ga", 0.6831, 0.3432, 0.6118], ["Ga", 0.8406, 0.6737, 0.6092], ["Ga", 0.8406, 0.1693, 0.6117], ["N", 0.1757, 0.6707, 0.5963], ["N", 0.3395, 0.0027, 0.598], ["N", 0.1765, 0.1704, 0.594], ["N", 0.3413, 0.5019, 0.5944], ["N", 0.5088, 0.8394, 0.5951], ["N", 0.5125, 0.3367, 0.5965], ["N", 0.6723, 0.6715, 0.5951], ["N", 0.839, 0.0059, 0.5951], ["N", 0.6744, 0.1724, 0.5979], ["N", 0.8456, 0.508, 0.596], ["N", 0.0049, 0.8369, 0.5948], ["N", 0.0037, 0.333, 0.5954], ["Ga", 0.1674, 0.6671, 0.5535], ["Ga", 0.3343, 0.0002, 0.5543], ["Ga", 0.1681, 0.1669, 0.5523], ["Ga", 0.3344, 0.5003, 0.5524], ["Ga", 0.5014, 0.8346, 0.553], ["Ga", 0.5019, 0.3333, 0.5536], ["Ga", 0.6676, 0.6677, 0.5529], ["Ga", 0.8336, 0.0011, 0.553], ["Ga", 0.6679, 0.1676, 0.5544], ["Ga", 0.8347, 0.5009, 0.5536], ["Ga", 0.0004, 0.8333, 0.5528], ["Ga", 0.9994, 0.3326, 0.5532], ["N", 0.0, 0.5, 0.5394], ["N", 0.1667, 0.8333, 0.5394], ["N", 0.0, 0.0, 0.5394], ["N", 0.1667, 0.3333, 0.5394], ["N", 0.3333, 0.6667, 0.5394], ["N", 0.3333, 0.1667, 0.5394], ["N", 0.5, 0.5, 0.5394], ["N", 0.6667, 0.8333, 0.5394], ["N", 0.5, 0.0, 0.5394], ["N", 0.6667, 0.3333, 0.5394], ["N", 0.8333, 0.6667, 0.5394], ["N", 0.8333, 0.1667, 0.5394], ["Ga", 0.0, 0.5, 0.4969], ["Ga", 0.1667, 0.8333, 0.4969], ["Ga", 0.0, 0.0, 0.4969], ["Ga", 0.1667, 0.3333, 0.4969], ["Ga", 0.3333, 0.6667, 0.4969], ["Ga", 0.3333, 0.1667, 0.4969], ["Ga", 0.5, 0.5, 0.4969], ["Ga", 0.6667, 0.8333, 0.4969], ["Ga", 0.5, 0.0, 0.4969], ["Ga", 0.6667, 0.3333, 0.4969], ["Ga", 0.8333, 0.6667, 0.4969], ["Ga", 0.8333, 0.1667, 0.4969], ["N", 0.1667, 0.6667, 0.4829], ["N", 0.3333, 1.0, 0.4829], ["N", 0.1667, 0.1667, 0.4829], ["N", 0.3333, 0.5, 0.4829], ["N", 0.5, 0.8333, 0.4829], ["N", 0.5, 0.3333, 0.4829], ["N", 0.6667, 0.6667, 0.4829], ["N", 0.8333, 1.0, 0.4829], ["N", 0.6667, 0.1667, 0.4829], ["N", 0.8333, 0.5, 0.4829], ["N", 0.0, 0.8333, 0.4829], ["N", 1.0, 0.3333, 0.4829], ["Ga", 0.1667, 0.6667, 0.4404], ["Ga", 0.3333, 1.0, 0.4404], ["Ga", 0.1667, 0.1667, 0.4404], ["Ga", 0.3333, 0.5, 0.4404], ["Ga", 0.5, 0.8333, 0.4404], ["Ga", 0.5, 0.3333, 0.4404], ["Ga", 0.6667, 0.6667, 0.4404], ["Ga", 0.8333, 1.0, 0.4404], ["Ga", 0.6667, 0.1667, 0.4404], ["Ga", 0.8333, 0.5, 0.4404], ["Ga", 0.0, 0.8333, 0.4404], ["Ga", 1.0, 0.3333, 0.4404], ["N", 0.0, 0.5, 0.4265], ["N", 0.1667, 0.8333, 0.4265], ["N", 0.0, 0.0, 0.4265], ["N", 0.1667, 0.3333, 0.4265], ["N", 0.3333, 0.6667, 0.4265], ["N", 0.3333, 0.1667, 0.4265], ["N", 0.5, 0.5, 0.4265], ["N", 0.6667, 0.8333, 0.4265], ["N", 0.5, 0.0, 0.4265], ["N", 0.6667, 0.3333, 0.4265], ["N", 0.8333, 0.6667, 0.4265], ["N", 0.8333, 0.1667, 0.4265], ["Ga", 0.0, 0.5, 0.384], ["Ga", 0.1667, 0.8333, 0.384], ["Ga", 0.0, 0.0, 0.384], ["Ga", 0.1667, 0.3333, 0.384], ["Ga", 0.3333, 0.6667, 0.384], ["Ga", 0.3333, 0.1667, 0.384], ["Ga", 0.5, 0.5, 0.384], ["Ga", 0.6667, 0.8333, 0.384], ["Ga", 0.5, 0.0, 0.384], ["Ga", 0.6667, 0.3333, 0.384], ["Ga", 0.8333, 0.6667, 0.384], ["Ga", 0.8333, 0.1667, 0.384], ["N", 0.1667, 0.6667, 0.3701], ["N", 0.3333, 1.0, 0.3701], ["N", 0.1667, 0.1667, 0.3701], ["N", 0.3333, 0.5, 0.3701], ["N", 0.5, 0.8333, 0.3701], ["N", 0.5, 0.3333, 0.3701], ["N", 0.6667, 0.6667, 0.3701], ["N", 0.8333, 1.0, 0.3701], ["N", 0.6667, 0.1667, 0.3701], ["N", 0.8333, 0.5, 0.3701], ["N", 0.0, 0.8333, 0.3701], ["N", 1.0, 0.3333, 0.3701], ["H", 0.3333, 1.0, 0.3479], ["H", 0.1667, 0.1667, 0.3479], ["H", 0.3333, 0.5, 0.3479], ["H", 0.5, 0.8333, 0.3479], ["H", 0.6667, 0.6667, 0.3479], ["H", 0.6667, 0.1667, 0.3479], ["H", 0.8333, 0.5, 0.3479], ["H", 0.0, 0.8333, 0.3479], ["H", 1.0, 0.3333, 0.3479], ["Ga", 0.9988, 0.4975, 0.9985], ["Ga", 0.1646, 0.8344, 0.0028], ["Ga", 0.9956, 0.9979, 0.0002], ["Ga", 0.1573, 0.3282, 0.9972], ["Ga", 0.3295, 0.6653, 0.0079], ["Ga", 0.3313, 0.1609, 0.0019], ["Ga", 0.4873, 0.4887, 0.9972], ["Ga", 0.6601, 0.8275, 0.998], ["Ga", 0.4976, 0.0022, 0.0046], ["Ga", 0.6675, 0.3321, 0.0006], ["Ga", 0.8339, 0.6648, 0.0023], ["Ga", 0.8282, 0.1572, 0.9974], ["N", 0.1626, 0.6648, 0.0148], ["N", 0.3301, 0.9977, 0.0166], ["N", 0.1659, 0.168, 0.0135], ["N", 0.3262, 0.4954, 0.0132], ["N", 0.498, 0.8315, 0.0148], ["N", 0.4981, 0.3317, 0.0135], ["N", 0.6574, 0.6587, 0.0113], ["N", 0.8256, 0.991, 0.0136], ["N", 0.67, 0.1683, 0.0149], ["N", 0.8338, 0.4962, 0.0147], ["N", 0.9965, 0.8332, 0.0155], ["N", 0.9926, 0.3276, 0.0126], ["Ga", 0.1641, 0.666, 0.0576], ["Ga", 0.3327, 0.0001, 0.058], ["Ga", 0.1663, 0.1671, 0.0561], ["Ga", 0.3323, 0.4968, 0.0567], ["Ga", 0.5019, 0.8344, 0.0577], ["Ga", 0.5003, 0.3335, 0.0563], ["Ga", 0.665, 0.6657, 0.0554], ["Ga", 0.8325, 0.9993, 0.056], ["Ga", 0.6694, 0.1685, 0.0568], ["Ga", 0.8337, 0.4989, 0.0567], ["Ga", 0.9993, 0.834, 0.0572], ["Ga", 0.9986, 0.3321, 0.0553], ["N", 0.0, 0.5, 0.0704], ["N", 0.1667, 0.8333, 0.0704], ["N", 0.0, 0.0, 0.0704], ["N", 0.1667, 0.3333, 0.0704], ["N", 0.3333, 0.6667, 0.0704], ["N", 0.3333, 0.1667, 0.0704], ["N", 0.5, 0.5, 0.0704], ["N", 0.6667, 0.8333, 0.0704], ["N", 0.5, 0.0, 0.0704], ["N", 0.6667, 0.3333, 0.0704], ["N", 0.8333, 0.6667, 0.0704], ["N", 0.8333, 0.1667, 0.0704], ["Ga", 0.0, 0.5, 0.1129], ["Ga", 0.1667, 0.8333, 0.1129], ["Ga", 0.0, 0.0, 0.1129], ["Ga", 0.1667, 0.3333, 0.1129], ["Ga", 0.3333, 0.6667, 0.1129], ["Ga", 0.3333, 0.1667, 0.1129], ["Ga", 0.5, 0.5, 0.1129], ["Ga", 0.6667, 0.8333, 0.1129], ["Ga", 0.5, 0.0, 0.1129], ["Ga", 0.6667, 0.3333, 0.1129], ["Ga", 0.8333, 0.6667, 0.1129], ["Ga", 0.8333, 0.1667, 0.1129], ["N", 0.1667, 0.6667, 0.1268], ["N", 0.3333, 1.0, 0.1268], ["N", 0.1667, 0.1667, 0.1268], ["N", 0.3333, 0.5, 0.1268], ["N", 0.5, 0.8333, 0.1268], ["N", 0.5, 0.3333, 0.1268], ["N", 0.6667, 0.6667, 0.1268], ["N", 0.8333, 1.0, 0.1268], ["N", 0.6667, 0.1667, 0.1268], ["N", 0.8333, 0.5, 0.1268], ["N", 0.0, 0.8333, 0.1268], ["N", 1.0, 0.3333, 0.1268], ["Ga", 0.1667, 0.6667, 0.1693], ["Ga", 0.3333, 1.0, 0.1693], ["Ga", 0.1667, 0.1667, 0.1693], ["Ga", 0.3333, 0.5, 0.1693], ["Ga", 0.5, 0.8333, 0.1693], ["Ga", 0.5, 0.3333, 0.1693], ["Ga", 0.6667, 0.6667, 0.1693], ["Ga", 0.8333, 1.0, 0.1693], ["Ga", 0.6667, 0.1667, 0.1693], ["Ga", 0.8333, 0.5, 0.1693], ["Ga", 0.0, 0.8333, 0.1693], ["Ga", 1.0, 0.3333, 0.1693], ["N", 0.0, 0.5, 0.1832], ["N", 0.1667, 0.8333, 0.1832], ["N", 0.0, 0.0, 0.1832], ["N", 0.1667, 0.3333, 0.1832], ["N", 0.3333, 0.6667, 0.1832], ["N", 0.3333, 0.1667, 0.1832], ["N", 0.5, 0.5, 0.1832], ["N", 0.6667, 0.8333, 0.1832], ["N", 0.5, 0.0, 0.1832], ["N", 0.6667, 0.3333, 0.1832], ["N", 0.8333, 0.6667, 0.1832], ["N", 0.8333, 0.1667, 0.1832], ["Ga", 0.0, 0.5, 0.2258], ["Ga", 0.1667, 0.8333, 0.2258], ["Ga", 0.0, 0.0, 0.2258], ["Ga", 0.1667, 0.3333, 0.2258], ["Ga", 0.3333, 0.6667, 0.2258], ["Ga", 0.3333, 0.1667, 0.2258], ["Ga", 0.5, 0.5, 0.2258], ["Ga", 0.6667, 0.8333, 0.2258], ["Ga", 0.5, 0.0, 0.2258], ["Ga", 0.6667, 0.3333, 0.2258], ["Ga", 0.8333, 0.6667, 0.2258], ["Ga", 0.8333, 0.1667, 0.2258], ["N", 0.1667, 0.6667, 0.2397], ["N", 0.3333, 1.0, 0.2397], ["N", 0.1667, 0.1667, 0.2397], ["N", 0.3333, 0.5, 0.2397], ["N", 0.5, 0.8333, 0.2397], ["N", 0.5, 0.3333, 0.2397], ["N", 0.6667, 0.6667, 0.2397], ["N", 0.8333, 1.0, 0.2397], ["N", 0.6667, 0.1667, 0.2397], ["N", 0.8333, 0.5, 0.2397], ["N", 0.0, 0.8333, 0.2397], ["N", 1.0, 0.3333, 0.2397], ["H", 0.3333, 1.0, 0.2618], ["H", 0.1667, 0.1667, 0.2618], ["H", 0.3333, 0.5, 0.2618], ["H", 0.5, 0.8333, 0.2618], ["H", 0.6667, 0.6667, 0.2618], ["H", 0.6667, 0.1667, 0.2618], ["H", 0.8333, 0.5, 0.2618], ["H", 0.0, 0.8333, 0.2618], ["H", 1.0, 0.3333, 0.2618], ["Al", 0.6912, 0.9934, 0.6732], ["O", 0.1851, 0.3385, 0.6468], ["O", 0.8539, 0.6425, 0.964], ["O", 0.0942, 0.525, 0.7365], ["O", 0.7657, 0.9454, 0.8013], ["O", 0.9538, 0.6455, 0.8201], ["O", 0.4968, 0.1619, 0.8634], ["O", 0.9245, 0.9923, 0.9034], ["Al", 0.2357, 0.8745, 0.8639], ["O", 0.9577, 0.9288, 0.8358], ["Al", 0.0955, 0.4345, 0.934], ["Ga", 0.6755, 0.5861, 0.7241], ["O", 0.869, 0.9996, 0.6903], ["Al", 0.735, 0.505, 0.9406], ["O", 0.6775, 0.6939, 0.6905], ["Al", 0.3503, 0.2866, 0.9377], ["Ga", 0.1074, 0.3635, 0.7311], ["O", 0.652, 0.5784, 0.9223], ["O", 0.1974, 0.642, 0.8108], ["O", 0.2577, 0.3878, 0.7574], ["O", 0.5275, 0.9799, 0.6509], ["O", 0.9121, 0.4435, 0.8655], ["Al", 0.1309, 0.7585, 0.8079], ["Al", 0.34, 0.614, 0.8163], ["O", 0.8481, 0.6397, 0.7393], ["Al", 0.0204, 0.2593, 0.8262], ["O", 0.8768, 0.5371, 0.9177], ["Ga", 0.1795, 0.0227, 0.6674], ["O", 0.4971, 0.723, 0.9024], ["O", 0.478, 0.2635, 0.9178], ["Al", 0.9904, 0.8921, 0.8879], ["O", 0.6898, 0.3008, 0.8139], ["Al", 0.3828, 0.8514, 0.6727], ["O", 0.8082, 0.1045, 0.9586], ["O", 0.8341, 0.3466, 0.7111], ["O", 0.0048, 0.8719, 0.6915], ["Ga", 0.5465, 0.6497, 0.9324], ["O", 0.3551, 0.4983, 0.6868], ["O", 0.0203, 0.1951, 0.7906], ["O", 0.0645, 0.8031, 0.7776], ["Al", 0.2428, 0.6928, 0.7272], ["O", 0.4762, 0.6797, 0.7915], ["O", 0.1627, 0.8481, 0.9636], ["O", 0.9354, 0.5788, 0.691], ["O", 0.1422, 0.8338, 0.6498], ["O", 0.1361, 0.7732, 0.7239], ["O", 0.3814, 0.8841, 0.882], ["O", 0.9532, 0.9701, 0.7537], ["O", 0.5822, 0.5992, 0.7548], ["O", 0.3297, 0.1934, 0.6503], ["Al", 0.4122, 0.5643, 0.7589], ["Al", 0.0518, 0.528, 0.8398], ["O", 0.1474, 0.1574, 0.6912], ["O", 0.5167, 0.8185, 0.6904], ["O", 0.0403, 0.5303, 0.959], ["Al", 0.5268, 0.1645, 0.9418], ["O", 0.8174, 0.6815, 0.649], ["O", 0.1625, 0.9834, 0.8711], ["Al", 0.5647, 0.7586, 0.8664], ["O", 0.6142, 0.4371, 0.7001], ["Al", 0.0761, 0.7487, 0.6863], ["Al", 0.9137, 0.2764, 0.8769], ["Al", 0.5616, 0.0412, 0.8787], ["O", 0.0137, 0.0189, 0.6464], ["O", 0.9697, 0.3813, 0.8135], ["Al", 0.796, 0.1904, 0.7284], ["Al", 0.8606, 0.0601, 0.7703], ["Al", 0.8821, 0.6444, 0.7784], ["O", 0.3874, 0.6734, 0.7361], ["O", 0.3661, 0.661, 0.6473], ["O", 0.3828, 0.3755, 0.8766], ["O", 0.6576, 0.3346, 0.9595], ["Al", 0.0137, 0.1769, 0.6702], ["Al", 0.3068, 0.6897, 0.886], ["Al", 0.0055, 0.1307, 0.9294], ["Al", 0.8403, 0.8388, 0.6704], ["O", 0.0332, 0.4825, 0.6492], ["O", 0.2024, 0.1033, 0.7938], ["Al", 0.2789, 0.9491, 0.7239], ["O", 0.9884, 0.2788, 0.9119], ["O", 0.628, 0.9379, 0.8598], ["Al", 0.1498, 0.9914, 0.9436], ["Al", 0.6377, 0.9904, 0.9456], ["O", 0.5155, 0.4931, 0.6489], ["Al", 0.8834, 0.4153, 0.6739], ["O", 0.6924, 0.85, 0.6495], ["O", 0.2924, 0.4319, 0.814], ["O", 0.2256, 0.9146, 0.8265], ["O", 0.6679, 0.4271, 0.8698], ["O", 0.6776, 0.8886, 0.7517], ["Ga", 0.0193, 0.6871, 0.9417], ["Al", 0.5435, 0.8762, 0.729], ["Al", 0.2008, 0.5102, 0.669], ["O", 0.3931, 0.8952, 0.7366], ["Al", 0.6779, 0.2891, 0.8503], ["O", 0.873, 0.4792, 0.7689], ["O", 0.8973, 0.1427, 0.8503], ["O", 0.3878, 0.6475, 0.8534], ["Al", 0.4912, 0.306, 0.8805], ["O", 0.4329, 0.4571, 0.9572], ["O", 0.1129, 0.3983, 0.8562], ["O", 0.8457, 0.1599, 0.6532], ["O", 0.777, 0.7033, 0.7965], ["O", 0.5852, 0.0676, 0.9178], ["O", 0.1865, 0.1593, 0.9243], ["Al", 0.509, 0.6628, 0.6737], ["Al", 0.1028, 0.9731, 0.768], ["Al", 0.8433, 0.5444, 0.8808], ["O", 0.956, 0.1811, 0.7334], ["O", 0.0635, 0.8458, 0.9182], ["O", 0.6061, 0.8138, 0.9577], ["O", 0.7302, 0.2013, 0.8748], ["O", 0.1574, 0.6849, 0.8648], ["O", 0.0739, 0.3556, 0.6907], ["Al", 0.7926, 0.9625, 0.8397], ["O", 0.7048, 0.7663, 0.8478], ["Al", 0.2053, 0.2699, 0.7909], ["O", 0.316, 0.9717, 0.6866], ["Al", 0.666, 0.7732, 0.7816], ["Al", 0.6824, 0.5194, 0.667], ["Al", 0.0155, 0.02, 0.7165], ["Al", 0.2636, 0.3742, 0.8529], ["Al", 0.3379, 0.3503, 0.6662], ["O", 0.2187, 0.573, 0.9141], ["O", 0.162, 0.2066, 0.8373], ["O", 0.3432, 0.1425, 0.9614], ["Al", 0.9198, 0.5206, 0.7302], ["Al", 0.1459, 0.036, 0.8334], ["O", 0.7341, 0.3945, 0.6514], ["O", 0.2308, 0.6852, 0.6865], ["O", 0.0145, 0.0119, 0.961], ["O", 0.1973, 0.0388, 0.7357], ["Al", 0.8217, 0.3293, 0.7907], ["O", 0.1306, 0.3256, 0.9579], ["O", 0.894, 0.7172, 0.8711], ["O", 0.6646, 0.0519, 0.7089], ["O", 0.5179, 0.0266, 0.9659], ["Al", 0.8481, 0.7411, 0.8338], ["O", 0.7821, 0.184, 0.767]]}, "structure_after_r2scan": {"lattice_angstrom": [[9.567, 5.524, 0.0], [-9.567, 5.524, 0.0], [0.0, 0.0, 46.016]], "sites_fractional": [["Ga", 0.0083, 0.5025, 0.6096], ["Ga", 0.165, 0.832, 0.6103], ["Ga", 0.005, 0.0052, 0.6063], ["Ga", 0.1711, 0.3339, 0.6066], ["Ga", 0.3428, 0.6673, 0.6084], ["Ga", 0.3404, 0.1756, 0.6102], ["Ga", 0.507, 0.5055, 0.6088], ["Ga", 0.6751, 0.8391, 0.6086], ["Ga", 0.5056, 0.001, 0.6128], ["Ga", 0.681, 0.3438, 0.6122], ["Ga", 0.8398, 0.6741, 0.6095], ["Ga", 0.8382, 0.169, 0.6109], ["N", 0.1747, 0.6704, 0.5963], ["N", 0.338, 0.0031, 0.5986], ["N", 0.1745, 0.1699, 0.5939], ["N", 0.3391, 0.4992, 0.5941], ["N", 0.5064, 0.838, 0.5959], ["N", 0.5111, 0.3381, 0.597], ["N", 0.6719, 0.6716, 0.5948], ["N", 0.838, 0.0064, 0.5945], ["N", 0.6707, 0.1711, 0.5982], ["N", 0.8437, 0.5079, 0.596], ["N", 0.0038, 0.8369, 0.5945], ["N", 0.0021, 0.3335, 0.5952], ["Ga", 0.1674, 0.6672, 0.5537], ["Ga", 0.3343, 0.0004, 0.5547], ["Ga", 0.168, 0.1671, 0.5524], ["Ga", 0.3344, 0.4999, 0.5525], ["Ga", 0.501, 0.8345, 0.5536], ["Ga", 0.5019, 0.3339, 0.554], ["Ga", 0.6675, 0.6675, 0.5531], ["Ga", 0.8335, 0.0012, 0.5528], ["Ga", 0.667, 0.1673, 0.5547], ["Ga", 0.8345, 0.5011, 0.5537], ["Ga", 0.0, 0.8331, 0.5528], ["Ga", 0.9993, 0.3328, 0.5532], ["N", 0.0, 0.5, 0.5394], ["N", 0.1667, 0.8333, 0.5394], ["N", 0.0, 0.0, 0.5394], ["N", 0.1667, 0.3333, 0.5394], ["N", 0.3333, 0.6667, 0.5394], ["N", 0.3333, 0.1667, 0.5394], ["N", 0.5, 0.5, 0.5394], ["N", 0.6667, 0.8333, 0.5394], ["N", 0.5, 0.0, 0.5394], ["N", 0.6667, 0.3333, 0.5394], ["N", 0.8333, 0.6667, 0.5394], ["N", 0.8333, 0.1667, 0.5394], ["Ga", 0.0, 0.5, 0.4969], ["Ga", 0.1667, 0.8333, 0.4969], ["Ga", 0.0, 0.0, 0.4969], ["Ga", 0.1667, 0.3333, 0.4969], ["Ga", 0.3333, 0.6667, 0.4969], ["Ga", 0.3333, 0.1667, 0.4969], ["Ga", 0.5, 0.5, 0.4969], ["Ga", 0.6667, 0.8333, 0.4969], ["Ga", 0.5, 0.0, 0.4969], ["Ga", 0.6667, 0.3333, 0.4969], ["Ga", 0.8333, 0.6667, 0.4969], ["Ga", 0.8333, 0.1667, 0.4969], ["N", 0.1667, 0.6667, 0.4829], ["N", 0.3333, 1.0, 0.4829], ["N", 0.1667, 0.1667, 0.4829], ["N", 0.3333, 0.5, 0.4829], ["N", 0.5, 0.8333, 0.4829], ["N", 0.5, 0.3333, 0.4829], ["N", 0.6667, 0.6667, 0.4829], ["N", 0.8333, 1.0, 0.4829], ["N", 0.6667, 0.1667, 0.4829], ["N", 0.8333, 0.5, 0.4829], ["N", 0.0, 0.8333, 0.4829], ["N", 1.0, 0.3333, 0.4829], ["Ga", 0.1667, 0.6667, 0.4404], ["Ga", 0.3333, 1.0, 0.4404], ["Ga", 0.1667, 0.1667, 0.4404], ["Ga", 0.3333, 0.5, 0.4404], ["Ga", 0.5, 0.8333, 0.4404], ["Ga", 0.5, 0.3333, 0.4404], ["Ga", 0.6667, 0.6667, 0.4404], ["Ga", 0.8333, 1.0, 0.4404], ["Ga", 0.6667, 0.1667, 0.4404], ["Ga", 0.8333, 0.5, 0.4404], ["Ga", 0.0, 0.8333, 0.4404], ["Ga", 1.0, 0.3333, 0.4404], ["N", 0.0, 0.5, 0.4265], ["N", 0.1667, 0.8333, 0.4265], ["N", 0.0, 0.0, 0.4265], ["N", 0.1667, 0.3333, 0.4265], ["N", 0.3333, 0.6667, 0.4265], ["N", 0.3333, 0.1667, 0.4265], ["N", 0.5, 0.5, 0.4265], ["N", 0.6667, 0.8333, 0.4265], ["N", 0.5, 0.0, 0.4265], ["N", 0.6667, 0.3333, 0.4265], ["N", 0.8333, 0.6667, 0.4265], ["N", 0.8333, 0.1667, 0.4265], ["Ga", 0.0, 0.5, 0.384], ["Ga", 0.1667, 0.8333, 0.384], ["Ga", 0.0, 0.0, 0.384], ["Ga", 0.1667, 0.3333, 0.384], ["Ga", 0.3333, 0.6667, 0.384], ["Ga", 0.3333, 0.1667, 0.384], ["Ga", 0.5, 0.5, 0.384], ["Ga", 0.6667, 0.8333, 0.384], ["Ga", 0.5, 0.0, 0.384], ["Ga", 0.6667, 0.3333, 0.384], ["Ga", 0.8333, 0.6667, 0.384], ["Ga", 0.8333, 0.1667, 0.384], ["N", 0.1667, 0.6667, 0.3701], ["N", 0.3333, 1.0, 0.3701], ["N", 0.1667, 0.1667, 0.3701], ["N", 0.3333, 0.5, 0.3701], ["N", 0.5, 0.8333, 0.3701], ["N", 0.5, 0.3333, 0.3701], ["N", 0.6667, 0.6667, 0.3701], ["N", 0.8333, 1.0, 0.3701], ["N", 0.6667, 0.1667, 0.3701], ["N", 0.8333, 0.5, 0.3701], ["N", 0.0, 0.8333, 0.3701], ["N", 1.0, 0.3333, 0.3701], ["H", 0.3333, 1.0, 0.3479], ["H", 0.1667, 0.1667, 0.3479], ["H", 0.3333, 0.5, 0.3479], ["H", 0.5, 0.8333, 0.3479], ["H", 0.6667, 0.6667, 0.3479], ["H", 0.6667, 0.1667, 0.3479], ["H", 0.8333, 0.5, 0.3479], ["H", 0.0, 0.8333, 0.3479], ["H", 1.0, 0.3333, 0.3479], ["Ga", 0.9961, 0.4967, 0.9984], ["Ga", 0.1625, 0.8339, 0.0021], ["Ga", 0.9933, 0.9971, 0.0001], ["Ga", 0.1542, 0.3275, 0.9967], ["Ga", 0.3282, 0.6654, 0.0069], ["Ga", 0.3292, 0.1603, 0.0014], ["Ga", 0.4837, 0.4868, 0.9971], ["Ga", 0.6582, 0.8272, 0.9978], ["Ga", 0.4955, 0.0016, 0.0047], ["Ga", 0.6653, 0.3315, 0.0003], ["Ga", 0.8311, 0.664, 0.0019], ["Ga", 0.8255, 0.1565, 0.9971], ["N", 0.1611, 0.6645, 0.0145], ["N", 0.3276, 0.9971, 0.0165], ["N", 0.1641, 0.1678, 0.0133], ["N", 0.3235, 0.4947, 0.013], ["N", 0.4966, 0.8314, 0.0148], ["N", 0.4961, 0.3308, 0.0136], ["N", 0.6547, 0.6579, 0.0113], ["N", 0.8239, 0.991, 0.0136], ["N", 0.6682, 0.1682, 0.0149], ["N", 0.8317, 0.4959, 0.0145], ["N", 0.9942, 0.8321, 0.0153], ["N", 0.9902, 0.3271, 0.0126], ["Ga", 0.164, 0.6661, 0.0572], ["Ga", 0.3323, 0.0001, 0.0578], ["Ga", 0.1661, 0.1672, 0.0558], ["Ga", 0.3318, 0.4968, 0.0564], ["Ga", 0.5015, 0.8342, 0.0574], ["Ga", 0.5, 0.3333, 0.0561], ["Ga", 0.6645, 0.6656, 0.0552], ["Ga", 0.8322, 0.9992, 0.0558], ["Ga", 0.6694, 0.1688, 0.0566], ["Ga", 0.8334, 0.4988, 0.0564], ["Ga", 0.999, 0.8339, 0.0569], ["Ga", 0.9981, 0.332, 0.0552], ["N", 0.0, 0.5, 0.0704], ["N", 0.1667, 0.8333, 0.0704], ["N", 0.0, 0.0, 0.0704], ["N", 0.1667, 0.3333, 0.0704], ["N", 0.3333, 0.6667, 0.0704], ["N", 0.3333, 0.1667, 0.0704], ["N", 0.5, 0.5, 0.0704], ["N", 0.6667, 0.8333, 0.0704], ["N", 0.5, 0.0, 0.0704], ["N", 0.6667, 0.3333, 0.0704], ["N", 0.8333, 0.6667, 0.0704], ["N", 0.8333, 0.1667, 0.0704], ["Ga", 0.0, 0.5, 0.1129], ["Ga", 0.1667, 0.8333, 0.1129], ["Ga", 0.0, 0.0, 0.1129], ["Ga", 0.1667, 0.3333, 0.1129], ["Ga", 0.3333, 0.6667, 0.1129], ["Ga", 0.3333, 0.1667, 0.1129], ["Ga", 0.5, 0.5, 0.1129], ["Ga", 0.6667, 0.8333, 0.1129], ["Ga", 0.5, 0.0, 0.1129], ["Ga", 0.6667, 0.3333, 0.1129], ["Ga", 0.8333, 0.6667, 0.1129], ["Ga", 0.8333, 0.1667, 0.1129], ["N", 0.1667, 0.6667, 0.1268], ["N", 0.3333, 1.0, 0.1268], ["N", 0.1667, 0.1667, 0.1268], ["N", 0.3333, 0.5, 0.1268], ["N", 0.5, 0.8333, 0.1268], ["N", 0.5, 0.3333, 0.1268], ["N", 0.6667, 0.6667, 0.1268], ["N", 0.8333, 1.0, 0.1268], ["N", 0.6667, 0.1667, 0.1268], ["N", 0.8333, 0.5, 0.1268], ["N", 0.0, 0.8333, 0.1268], ["N", 1.0, 0.3333, 0.1268], ["Ga", 0.1667, 0.6667, 0.1693], ["Ga", 0.3333, 1.0, 0.1693], ["Ga", 0.1667, 0.1667, 0.1693], ["Ga", 0.3333, 0.5, 0.1693], ["Ga", 0.5, 0.8333, 0.1693], ["Ga", 0.5, 0.3333, 0.1693], ["Ga", 0.6667, 0.6667, 0.1693], ["Ga", 0.8333, 1.0, 0.1693], ["Ga", 0.6667, 0.1667, 0.1693], ["Ga", 0.8333, 0.5, 0.1693], ["Ga", 0.0, 0.8333, 0.1693], ["Ga", 1.0, 0.3333, 0.1693], ["N", 0.0, 0.5, 0.1832], ["N", 0.1667, 0.8333, 0.1832], ["N", 0.0, 0.0, 0.1832], ["N", 0.1667, 0.3333, 0.1832], ["N", 0.3333, 0.6667, 0.1832], ["N", 0.3333, 0.1667, 0.1832], ["N", 0.5, 0.5, 0.1832], ["N", 0.6667, 0.8333, 0.1832], ["N", 0.5, 0.0, 0.1832], ["N", 0.6667, 0.3333, 0.1832], ["N", 0.8333, 0.6667, 0.1832], ["N", 0.8333, 0.1667, 0.1832], ["Ga", 0.0, 0.5, 0.2258], ["Ga", 0.1667, 0.8333, 0.2258], ["Ga", 0.0, 0.0, 0.2258], ["Ga", 0.1667, 0.3333, 0.2258], ["Ga", 0.3333, 0.6667, 0.2258], ["Ga", 0.3333, 0.1667, 0.2258], ["Ga", 0.5, 0.5, 0.2258], ["Ga", 0.6667, 0.8333, 0.2258], ["Ga", 0.5, 0.0, 0.2258], ["Ga", 0.6667, 0.3333, 0.2258], ["Ga", 0.8333, 0.6667, 0.2258], ["Ga", 0.8333, 0.1667, 0.2258], ["N", 0.1667, 0.6667, 0.2397], ["N", 0.3333, 1.0, 0.2397], ["N", 0.1667, 0.1667, 0.2397], ["N", 0.3333, 0.5, 0.2397], ["N", 0.5, 0.8333, 0.2397], ["N", 0.5, 0.3333, 0.2397], ["N", 0.6667, 0.6667, 0.2397], ["N", 0.8333, 1.0, 0.2397], ["N", 0.6667, 0.1667, 0.2397], ["N", 0.8333, 0.5, 0.2397], ["N", 0.0, 0.8333, 0.2397], ["N", 1.0, 0.3333, 0.2397], ["H", 0.3333, 1.0, 0.2618], ["H", 0.1667, 0.1667, 0.2618], ["H", 0.3333, 0.5, 0.2618], ["H", 0.5, 0.8333, 0.2618], ["H", 0.6667, 0.6667, 0.2618], ["H", 0.6667, 0.1667, 0.2618], ["H", 0.8333, 0.5, 0.2618], ["H", 0.0, 0.8333, 0.2618], ["H", 1.0, 0.3333, 0.2618], ["Al", 0.69, 0.9907, 0.6718], ["O", 0.1644, 0.3268, 0.6469], ["O", 0.8446, 0.6396, 0.9635], ["O", 0.0857, 0.5258, 0.7362], ["O", 0.7559, 0.9442, 0.8016], ["O", 0.9405, 0.6441, 0.8197], ["O", 0.4843, 0.1579, 0.8629], ["O", 0.9149, 0.9896, 0.9039], ["Al", 0.2246, 0.8722, 0.8641], ["O", 0.9459, 0.9262, 0.8365], ["Al", 0.0852, 0.4312, 0.9338], ["Ga", 0.6727, 0.5891, 0.724], ["O", 0.8691, 0.0041, 0.6897], ["Al", 0.7261, 0.5012, 0.9401], ["O", 0.6779, 0.694, 0.6901], ["Al", 0.3453, 0.2832, 0.9372], ["Ga", 0.101, 0.3657, 0.7306], ["O", 0.641, 0.5733, 0.9221], ["O", 0.1871, 0.6385, 0.8113], ["O", 0.2502, 0.3905, 0.7572], ["O", 0.5236, 0.98, 0.6528], ["O", 0.9048, 0.4403, 0.8655], ["Al", 0.1188, 0.7543, 0.8083], ["Al", 0.3303, 0.6104, 0.8166], ["O", 0.844, 0.6416, 0.7399], ["Al", 0.0124, 0.2561, 0.8264], ["O", 0.8667, 0.5334, 0.9171], ["Ga", 0.1655, 0.0158, 0.6653], ["O", 0.4895, 0.7239, 0.9027], ["O", 0.4737, 0.2622, 0.9174], ["Al", 0.9785, 0.8889, 0.8876], ["O", 0.6778, 0.2881, 0.8131], ["Al", 0.3942, 0.8774, 0.6806], ["O", 0.8011, 0.1016, 0.9585], ["O", 0.8273, 0.3452, 0.711], ["O", 0.0035, 0.8786, 0.6919], ["Ga", 0.5408, 0.65, 0.932], ["O", 0.3432, 0.4834, 0.6883], ["O", 0.013, 0.1943, 0.7907], ["O", 0.0579, 0.802, 0.7776], ["Al", 0.2317, 0.6886, 0.725], ["O", 0.4672, 0.6773, 0.7919], ["O", 0.1548, 0.8462, 0.9631], ["O", 0.9351, 0.5821, 0.692], ["O", 0.1244, 0.8291, 0.6491], ["O", 0.1399, 0.7824, 0.7238], ["O", 0.3702, 0.882, 0.8823], ["O", 0.9476, 0.9707, 0.7539], ["O", 0.5739, 0.6049, 0.7536], ["O", 0.318, 0.1936, 0.6501], ["Al", 0.4038, 0.5675, 0.7587], ["Al", 0.0462, 0.5226, 0.8404], ["O", 0.1446, 0.1667, 0.691], ["O", 0.5184, 0.8075, 0.6892], ["O", 0.0313, 0.5275, 0.9588], ["Al", 0.5188, 0.1611, 0.9418], ["O", 0.8214, 0.686, 0.6491], ["O", 0.1513, 0.9805, 0.8715], ["Al", 0.5542, 0.7577, 0.8665], ["O", 0.6189, 0.4403, 0.7006], ["Al", 0.0721, 0.7527, 0.6861], ["Al", 0.9007, 0.2728, 0.8769], ["Al", 0.5505, 0.0382, 0.8787], ["O", 0.0091, 0.0198, 0.646], ["O", 0.9614, 0.3782, 0.8137], ["Al", 0.7929, 0.1886, 0.7276], ["Al", 0.853, 0.0578, 0.7709], ["Al", 0.8738, 0.643, 0.7789], ["O", 0.379, 0.6844, 0.7379], ["O", 0.3546, 0.6317, 0.6467], ["O", 0.3754, 0.3739, 0.8767], ["O", 0.6515, 0.3323, 0.9594], ["Al", 0.0023, 0.1776, 0.6691], ["Al", 0.2954, 0.6879, 0.8861], ["Al", 0.9982, 0.1297, 0.9294], ["Al", 0.8377, 0.8396, 0.6702], ["O", 0.0276, 0.4848, 0.6491], ["O", 0.1925, 0.1026, 0.7943], ["Al", 0.2748, 0.9598, 0.7221], ["O", 0.9782, 0.2762, 0.9117], ["O", 0.618, 0.9365, 0.8599], ["Al", 0.1398, 0.9872, 0.9428], ["Al", 0.6303, 0.9881, 0.9454], ["O", 0.5266, 0.5146, 0.649], ["Al", 0.879, 0.4196, 0.6742], ["O", 0.7015, 0.859, 0.6484], ["O", 0.2834, 0.4278, 0.8142], ["O", 0.2129, 0.9107, 0.8268], ["O", 0.6591, 0.4232, 0.8686], ["O", 0.6735, 0.8894, 0.7518], ["Ga", 0.01, 0.6837, 0.941], ["Al", 0.5469, 0.8714, 0.7268], ["Al", 0.1942, 0.5109, 0.6682], ["O", 0.4046, 0.9095, 0.7232], ["Al", 0.6644, 0.2815, 0.8494], ["O", 0.8623, 0.4759, 0.7692], ["O", 0.8859, 0.1411, 0.8503], ["O", 0.3781, 0.6474, 0.8537], ["Al", 0.4836, 0.3041, 0.8801], ["O", 0.4235, 0.4503, 0.9576], ["O", 0.1064, 0.3972, 0.8562], ["O", 0.8399, 0.159, 0.6521], ["O", 0.7659, 0.7014, 0.7963], ["O", 0.5746, 0.0626, 0.9178], ["O", 0.1799, 0.1571, 0.9243], ["Al", 0.4967, 0.643, 0.6726], ["Al", 0.0967, 0.9725, 0.7681], ["Al", 0.8344, 0.5407, 0.88], ["O", 0.955, 0.1804, 0.7325], ["O", 0.052, 0.8414, 0.9178], ["O", 0.6004, 0.8121, 0.9578], ["O", 0.718, 0.1991, 0.875], ["O", 0.1466, 0.6824, 0.865], ["O", 0.0658, 0.3592, 0.6905], ["Al", 0.7822, 0.9604, 0.8401], ["O", 0.6928, 0.7633, 0.848], ["Al", 0.1977, 0.2698, 0.7902], ["O", 0.3007, 0.9821, 0.6847], ["Al", 0.6571, 0.7722, 0.7816], ["Al", 0.6808, 0.5263, 0.6674], ["Al", 0.0084, 0.0283, 0.7168], ["Al", 0.2542, 0.3692, 0.8531], ["Al", 0.2913, 0.3173, 0.6714], ["O", 0.2097, 0.572, 0.9145], ["O", 0.1493, 0.2017, 0.8385], ["O", 0.3402, 0.1411, 0.9611], ["Al", 0.9079, 0.5172, 0.7305], ["Al", 0.1346, 0.0332, 0.8337], ["O", 0.7317, 0.3987, 0.6515], ["O", 0.2322, 0.6927, 0.6852], ["O", 0.0079, 0.0095, 0.9609], ["O", 0.1957, 0.0461, 0.7365], ["Al", 0.8145, 0.3259, 0.7906], ["O", 0.1174, 0.3205, 0.9578], ["O", 0.882, 0.7136, 0.8711], ["O", 0.6676, 0.0487, 0.7075], ["O", 0.513, 0.0251, 0.9661], ["Al", 0.8359, 0.7383, 0.8338], ["O", 0.7789, 0.1827, 0.7661]]}, "definitions": "The barrier for holes is the channel's valence edge less the insulator's, and that for electrons is the insulator's conduction edge less the channel's. By our own rule, the glass's valence edge passes over one filled level for every 20 anions, which in oxides usually puts it 0.2 to 0.7 eV under the highest, and with nitrogen can put it further. Its conduction edge passes over up to as many empty levels that are spread over fewer than ten atoms.", "run_times": ["r²SCAN and HSE06 on the channel's crystal (4 atoms): 11 s on 16 vCPUs (Intel Xeon).", "melt, quench and vibrations of the glass with PET-MAD, 6 runs (125 atoms): 2,882 to 3,469 s each on 4 vCPUs (AMD EPYC).", "r²SCAN relaxation of the glass in the DFT code, 6 runs (125 atoms): 82 to 259 s each on 16 vCPUs (AMD EPYC).", "levels of the glass in the DFT code, once with HSE06 and twice with dielectric-dependent PBE0, 6 runs (125 atoms): 186 to 327 s each on 16 vCPUs (AMD EPYC).", "melt and quench of the insulator on the channel with PET-MAD, 10 runs (307 atoms): 750 to 2,864 s each on 16 vCPUs (AMD EPYC, Intel Xeon).", "r²SCAN relaxation of the stack in the DFT code, 10 runs (397 atoms): 287 to 621 s each on 16 vCPUs (AMD EPYC, Intel Xeon)."]}